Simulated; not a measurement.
{"formula": "Pb", "space_group": "Fm-3m", "property": "sound speeds, the Debye temperature, and rough estimates of the thermal conductivity", "method": {"name": "Christoffel's equation for sound, starting from the crystal as relaxed in OFR2", "program": "VASP 6.6.1", "run_in": "OFR2", "by_quantity": ["Debye temperature, longitudinal speed of sound, transverse speed of sound: OFR2, from the elastic constants"], "in_general": "The elastic constants, from strained cells in the ground state's own method, give the speeds and the Debye temperature. Cahill's model gives the conductivity of a glass, and Slack's formula a rough one for the crystal, with no scattering calculated and the anharmonicity guessed from Poisson's ratio. In our test on 51 measured crystals, with r²SCAN's elastic constants, Slack's was typically off by a factor of 2.6, either way. The ground state's own program gives the stresses. Our own scripts fit the elastic constants to them, and apply the published formulas."}, "structure": {"cell": {"a": 4.932}, "sites": [["Pb", "4a", 0, 0, 0]], "relaxed_in": "OFR2", "starting_structure": "a measured one from the Crystallography Open Database"}, "values": {"longitudinal_sound_speed_of_a_polycrystal_in_km/s": 2.39, "shear_sound_speed_of_a_polycrystal_in_km/s": 1.01, "Debye_mean_of_the_sound_speeds_in_km/s": 1.12, "highest_sound_speed_in_any_direction_in_km/s": 2.56, "lowest_sound_speed_in_any_direction_in_km/s": 0.7, "acoustic_impedance_of_a_polycrystal_in_MRayl": 27.4, "Debye_temperature_from_the_elastic_constants_in_K": 108, "least_lattice_thermal_conductivity_at_300_K_by_Cahill's_model_in_W/(m_K)": 0.25, "lattice_thermal_conductivity_at_300_K_by_Slack's_formula_in_W/(m_K)": null}, "notes_on_the_results": {"notes": ["Sound, from the elastic constants by VASP's OFR2: in a polycrystal 2.39 km/s lengthwise and 1.01 in shear, from a bulk modulus of 49.9 GPa, a shear modulus of 11.7 GPa and a density of 11.47 g/cm³. Its acoustic impedance is 27.4 MRayl.", "The three waves' speeds in km/s are 2.24, 1.28 and 1.28 along a. Over all directions they range from 0.70 to 2.56.", "Debye temperature: 108 K, from a mean speed of 1.12 km/s, which is over the single crystal's directions and weights the slowest waves most.", "Cahill's model gives 0.25 W/(m K) at 300 K for the conductivity that its lattice would have as a glass, which is roughly the least that it could have.", "In OFR2 it is a metal, whose electrons carry and scatter heat, so Slack's estimate is left out."]}, "run_times": {"this_calculation": ["The learned potential PET-OMat, finite-difference Hessian to precondition DFT's relaxation, 2 runs (1 atom): 1 s each on 4 vCPUs (AMD EPYC).", "VASP, OFR2 relaxation in a fixed cell for the elastic constants, 2 runs (1 atom, 23×23×23 k-mesh, 1 step): 8.8 to 11 min each on 16 vCPUs (AMD EPYC).", "Together these used 5.2 vCPU-hours."]}}